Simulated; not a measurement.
{"formula": "EuAg2InS4", "space_group": "I-42m", "property": "magnetic ground state among collinear orders", "method": {"name": "r²SCAN", "program": "dft", "known_error": "On compounds whose moments are Eu's in our tests, it told rightly whether a magnet has a net moment or is an antiferromagnet in 40 of 65, gave a net moment to 25 of the 51 antiferromagnets, and gave moments to all 6 that have no magnetic order. Its competing phases and elements may have used any of our builds. Put on one zero, their energies agreed within 0.13 meV per atom in nine of ten, but about one magnetic run in fifty ended in another state."}, "notes": ["The moments are spins alone, and a site's is that within a sphere whose radius is about 0.4 of its atom's shortest bond.", "The polarisation is averaged over about 0.1 eV.", "Eu's filled 4f levels lie too high, and can add states of one spin at the Fermi level, so the polarisation may be far too large.", "r²SCAN puts Eu's filled 4f levels too high, which narrows the gap of a compound of divalent Eu or closes it, and its volume can be 5% too small.", "r²SCAN can choose the wrong magnetic order in a metal."], "caution": "Some of these results are doubtful; see the notes after them.", "values": {"magnetic_order": "ferromagnetic", "kind_of_order_is_decided_in_this_method": false, "net_moment_μB_per_formula_unit": 6.65, "magnetisation_T": 0.43, "site_moments_μB": {"Eu": 6.67}, "spin_polarisation_at_fermi_level_percent": 70, "list_of_orders": [{"order": "parallel spins", "energy_meV_per_magnetic_atom": 0}, {"order": "spins opposed in half of the Eu–Eu pairs at 6.17 Å, all at 6.99 Å and none at 7.38 Å", "energy_meV_per_magnetic_atom": 0.9}, {"order": "spins opposed in all of the Eu–Eu pairs at 6.17 Å, none at 6.99 Å and none at 7.38 Å", "energy_meV_per_magnetic_atom": 0.9}, {"order": "spins opposed in half of the Eu–Eu pairs at 6.17 Å, all at 6.99 Å and all at 7.38 Å", "energy_meV_per_magnetic_atom": 1.4}]}, "structure": {"cell": {"a": 6.987, "c": 7.38}, "sites": [["Ag", "4d", 0, 0.5, 0.25], ["Eu", "2a", 0, 0, 0], ["In", "2b", 0, 0, 0.5], ["S", "8i", 0.202, 0.202, 0.3004]], "relaxed_in": "r²SCAN", "starting_structure": "a calculated one from the Alexandria database"}, "ground_state": {"method": "r²SCAN", "program": "dft", "energy_above_hull_meV_per_atom": 40}, "notes_on_the_results": {"notes": ["By their coarse meshes of k-points, the list's energies can be several meV off.", "The magnetic order is undecided, since the lowest states are too close to rank with confidence. One of them has opposed spins and no net moment, and the values are for another. The pairs that S bridges at over 140° are Eu–S–Eu at 6.17 Å (159°).", "This is the lowest state found from eight collinear starts. The list's distances and energies, per Eu, are from rougher runs with fewer k-points, on the structure relaxed from parallel spins. With the full k-points, and relaxed only where that promised a gain, the best other state lies 0.7 meV per Eu higher. The list leaves out further states, from +2.4 up."]}}